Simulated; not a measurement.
{"step": "Rh(CH2CHCHCH2)(Cp)* → Rh(CH2CHCHCH2)* + (Cp)*", "covered_by": "O*, 16 in the cell, or 10.2 a nm²", "abbreviations": {"Cp": "cyclopentadienyl, C5H5"}, "face": "Rh(111)", "about": "Part of a network of reactions for the thermal atomic layer deposition of Rh on itself. The slab was cut from the crystal at rev-vdW-DF2's lattice (a = 3.811 Å), and is 6.6 Å thick, with its lowest 50% of atoms held. In rev-vdW-DF2's tests of this slab with Cl, CO and an adatom, a finer k-mesh than the energies' moved an energy of adsorption by up to 0.01 eV (0.6%), a wider cell (where the site was the same) by 0.04 eV (2.1%), and more held layers by 0.06 eV (3.0%), where the percentages are of those energies' mean size. The clean slab has no moment in rev-vdW-DF2, but r²SCAN+rVV10 has a magnetic state that is 3 meV an atom lower, which isn't used.", "method": "Plane-wave PAW DFT in our DFT code. rev-vdW-DF2 made the structures and vibrations, from starts that learned potentials proposed, and r²SCAN+rVV10, optB88-vdW and RPBE are single points on those structures. optB88-vdW is close kin to rev-vdW-DF2, so their agreement shows little. RPBE has no dispersion, so it binds large fragments too weakly, to the slab and to each other. A star marks what is adsorbed. Energies are electronic, with no zero-point energy unless they say so. PET-MAD ran with D3 dispersion. The slab is Rh100, with its lowest 50 atoms held, in a cell of 1.57 nm² by 25 Å, with a dipole correction. Its k-mesh is 2×2 shifted for structures and 3×3 for energies, which are extrapolated from a Gaussian smearing of 0.2 eV. Each energy had a search for lower electronic states. rev-vdW-DF2's also tested for a magnet, and the other methods have spin only where it found one. In a bond or a structure the slab's atoms are marked (s) and the layer's (l), and z is from the slab's highest atom under the layer alone. Atoms count as bonded within 1.22 times the sum of their covalent radii plus 0.1 Å, and hollows of different stacking aren't told apart. Wavenumbers are with the slab held still, so by the reduced mass the stretch of a bond to one of its atoms is too low, by up to about half where that atom is much the lighter. The layer is held still too, so the stretch of a heavy atom's bond to one of its light atoms can be several times too low. The layer's copies are spectators, and whatever the equation names is added to them. Every structure has that same count, which stay whole on the slab but are arranged anew, and its energy is taken against the layer alone, as its own search arranged it, which needn't be the lowest way. What is added can squeeze the spectators into the rest of a small cell, which can cost more than on a wide face at this coverage. Only a metal atom that is added, bare or in a complex, may bond to spectators, and not if one of its ligands is their like. Any other bond to one counts as another species, and so as another step. Whether such a layer would form, or last at a process's temperature, isn't tested here. Each reactant and product is at its lowest found, in a cell of its own with the whole layer. But Rh(CH2CHCHCH2)(Cp)* was sought by landing the free molecule, so a lower form may lie behind a barrier. A path may pass through such a form, and the values still count from the given one.", "the_layer_alone_in_rev-vdW-DF2": {"copies_by_their_bonds": {"O to 3 Rh": 16}}, "search": "The learned potential PET-MAD began 32 scans, tried tops in 64 further arrangements of the spectators, and refined the lowest. DFT tried 3 of its lowest paths, and a lower one may exist. Moves between sites, of the spectators too, are taken to be faster than the step.", "known_errors": ["Against 15 barriers of small molecules on Ru, Rh, Ir and NiAl, derived from measurements (three are those of functionals that match molecular beams, one of them RPBE), the mean absolute error was 0.41 eV (46% of the mean size) in rev-vdW-DF2, 0.50 (55%) in r²SCAN+rVV10, 0.35 (39%) in optB88-vdW and 0.16 (18%) in RPBE. On average rev-vdW-DF2 put the 7 from the gas 0.56 eV (77%) too low, the 5 splittings on the surface 0.29 eV (31%) too low and the 3 recombinations 0.28 eV (22%) too high. In rev-vdW-DF2, 29 differences between them of over 0.2 eV (0.87 on average) were 58% off, and 86% had the right sign. So rev-vdW-DF2 missed our pass mark (0.2 eV and 25%, with differences under 50% off and 85% right in sign). RPBE met it. Trends between faces are barely tested. No measured case had a halogen, a precursor or a large ligand, or was on Mo or a silicide.", "In all 26 whole reactions that were checked against tabulated enthalpies (of metal halides, carbonyls and RuO₄), all four methods put the way from the gaseous precursor to the film too far uphill, by a mean 1.6 to 1.9 eV a molecule (47% to 57% of the mean size). Their spread doesn't show this error, and how it's shared among the steps is unknown.", "That check is of clean faces. Among spectators only two values were checked, water's binding among O on Ru and CO's barrier to burning among O on Rh (with 0.44 of a layer, against the measured 0.5), and the mean absolute error was 0.18 eV (20% of the mean size) in rev-vdW-DF2, 0.33 (37%) in r²SCAN+rVV10, 0.18 (21%) in optB88-vdW and 0.27 (30%) in RPBE. These are too few for a pass.", "A lower arrangement may exist. A fragment that is no step's reactant has seldom had such a start.", "Of 161 random states and tops on covered faces, a search twice as long from another seed found one lower by over 0.1 eV for 29 (18%), by 1.12 eV at most, and only a higher one for 25. It found one for 1 of the 2 that had none.", "In 14 random cases with no spin in the narrower cells, VASP's r²SCAN+rVV10 gave the saddles' heights over their two ends within 0.008 eV of this program's on average (1.0% of their mean size), and 0.04 eV at worst."], "outcome": "The top is a saddle that was converged on DFT's forces, with a negative curvature along its mode. DFT relaxations from its two sides gave the structures before and after it. Those could stop at 0.05 eV/Å, so either may be a shelf and no true minimum.", "top_above_the_reactants_eV": {"covered": {"rev-vdW-DF2": 0.2, "r²SCAN+rVV10": 0.25, "optB88-vdW": 0.14, "RPBE": -0.02, "range": "0.27 eV, 177% of their mean size (0.11 eV without RPBE)"}, "clean": {"rev-vdW-DF2": 0.0, "r²SCAN+rVV10": 0.0, "optB88-vdW": -0.02, "RPBE": -0.03}}, "top_above_the_free_molecule_eV": {"covered": {"rev-vdW-DF2": -1.4, "r²SCAN+rVV10": -2.19, "optB88-vdW": -1.49, "RPBE": 1.34, "range": "3.53 eV, 220% of their mean size (0.79 eV without RPBE)", "signs": "differ, but only by RPBE's"}, "clean": {"rev-vdW-DF2": -2.83, "r²SCAN+rVV10": -3.29, "optB88-vdW": -2.82, "RPBE": -0.6}}, "rise_of_the_top_from_the_clean_face_eV": {"rev-vdW-DF2": 1.44, "r²SCAN+rVV10": 1.1, "optB88-vdW": 1.33, "RPBE": 1.94, "range": "0.84 eV, 58% of their mean size (0.34 eV without RPBE)", "signs": "agree"}, "entrance": "PET-MAD pressed the molecule through the layer onto the slab and lifted it off in several ways, and DFT relaxed only the highest point of the lowest one or two, with the height of its centre held and springs that keep its bonds from stretching far, which can raise it. A point whose layer then moved by over 0.8 Å is passed over, so the easiest way in may be lower. It lay 2.3 Å from the slab, and at -0.25 eV against the free molecule in rev-vdW-DF2. So no clear barrier over the gas was seen, but the potential may hide one further in. In rev-vdW-DF2 it takes 2.5 eV/Å to hold it there, so it's on a steep slope, and the top lies elsewhere.", "rates": {"about": "By transition-state theory, at kT/h over the highest in free energy of the top and the two sides, with no tunnelling, diffusion or count of equivalent paths. Where two fragments meet, a constant is per site, and is to be multiplied by both coverages. The adsorbate's atoms vibrate harmonically on a rigid slab, with imaginary modes and those under 50 cm⁻¹ raised to that, which understates the entropy of what is loosely bound. They leave out the layer's own vibrations and the entropy of its arrangements. The products apart have no energy here, so no rise to them is counted.", "°C": [200, 300, 400], "forward": {"rev-vdW-DF2_zero_point_change_to_the_top_eV": 0.0, "rev-vdW-DF2_prefactor_over_the_top_at_300_°C_per_s": "8.5e+12", "log10_rate_constant_per_s": {"rev-vdW-DF2": [10.8, 11.2, 11.4], "r²SCAN+rVV10": [10.2, 10.7, 11.1], "optB88-vdW": [11.4, 11.7, 11.9], "RPBE": [13.0, 13.1, 13.1], "range": [2.8, 2.4, 2.0], "range_without_RPBE": [1.2, 1.0, 0.8]}}, "from_the_gas": {"about": "Of an ideal gas that is trapped at every collision, and then either leaves or takes this step, on 15 sites a nm². It assumes a free way to where the path begins, which may be a ready hole in the layer, so the real chance may be orders of magnitude lower.", "collisions_per_site_and_s_at_10_Pa": [5400.0, 4900.0, 4500.0], "log10_chance_per_collision_if_the_way_in_is_free": {"rev-vdW-DF2": [0.0, 0.0, 0.0], "r²SCAN+rVV10": [0.0, 0.0, 0.0], "optB88-vdW": [0.0, 0.0, 0.0], "RPBE": [-21.0, -18.2, -16.3], "range": [21.0, 18.2, 16.3], "range_without_RPBE": [0.0, 0.0, 0.0]}}}, "in_rev-vdW-DF2": {"apart": {"Rh(CH2CHCHCH2)(Cp)*": "Rh to 3 Rh; C to 1 Rh (×5); Rh to a spectator's O"}, "along_the_path": {"before": {"eV_against_the_top_on_the_structures_mesh": -0.2, "parting_Rh1–C14_Å": 2.49, "bonded": "Rh to 3 Rh; C to 1 Rh (×5); Rh to a spectator's O"}, "top": {"eV_against_the_top_on_the_structures_mesh": 0.0, "parting_Rh1–C14_Å": 3.46, "bonded": "Rh to 1 Rh; C to 1 Rh (×5); Rh to a spectator's O"}, "after": {"eV_against_the_top_on_the_structures_mesh": -0.07, "parting_Rh1–C14_Å": 4.06, "bonded": "Rh to 2 Rh; C to 1 Rh (×5); Rh to a spectator's O (×2)"}}, "at_the_top": {"bonds_to_the_slab_Å": {"Rh1–Rh(s)": [2.67], "C12–Rh(s)": [2.24], "C14–Rh(s)": [2.15], "C16–Rh(s)": [2.24], "C18–Rh(s)": [2.21], "C20–Rh(s)": [2.21]}, "own_bonds_Å": {"Rh1–C2": 2.18, "Rh1–C5": 2.13, "C2–C5": 1.41, "Rh1–C7": 2.09, "C5–C7": 1.44, "Rh1–C9": 2.13, "C7–C9": 1.42, "C12–C14": 1.47, "C14–C16": 1.47, "C16–C18": 1.43, "C12–C20": 1.43, "C18–C20": 1.48}, "bader_charge_e": 0.74, "bader_charges_e": {"Rh1": 0.55, "C2": -0.1, "C5": -0.06, "C7": -0.05, "C9": -0.07, "C12": -0.08, "C14": -0.1, "C16": -0.09, "C18": -0.08, "C20": -0.08}, "work_function_eV": {"the_layer_alone": 6.56, "with_it": 5.03}, "wavenumbers_cm-1": "20 51 71 92 115 124 132 153 163 302 314 340 343 355 375 450 462 576 591 610 744 755 762 767 801 826 835 900 908 913 917 919 930 949 955 961 987 1028 1041 1044 1046 1175 1218 1224 1266 1301 1344 1369 1369 1410 1469 1480 2944 3026 3033 3076 3085 3095 3099 3106 3112 3118 3120", "to_the_nearest_spectators_Å": ["Rh1–O(l) 2.00", "H3–O(l) 2.15", "H17–O(l) 2.23"], "structure_Å": "Rh1 0.00 0.00 2.26; C2 0.80 1.56 3.56; H3 1.24 2.45 3.09; H4 1.46 1.01 4.24; C5 -0.60 1.48 3.67; H6 -1.23 2.29 3.30; C7 -1.20 0.21 3.97; H8 -2.28 0.09 3.84; C9 -0.35 -0.91 4.16; H10 -0.78 -1.91 4.12; H11 0.59 -0.83 4.72; C12 4.68 -0.32 1.91; H13 4.88 0.70 2.24; C14 3.32 -0.89 1.85; H15 2.48 -0.40 2.36; C16 3.49 -2.35 1.92; H17 2.71 -3.03 2.25; C18 4.89 -2.66 1.94; H19 5.32 -3.59 2.31; C20 5.63 -1.38 1.93; H21 6.66 -1.29 2.29; Rh(s) 0.16 -0.68 -0.32; Rh(s) 5.47 -0.67 -0.15; Rh(s) 2.81 -0.65 -0.23; Rh(s) 4.16 -2.94 -0.13; O(l) -0.03 -1.76 1.31; O(l) 1.45 3.05 1.04; O(l) 1.45 -4.45 1.09"}}, "notes": ["In RPBE the reactant lies above the free molecule at this structure, so barriers and rates from that state mean little there."], "doubts": ["Some of these results are doubtful; see the notes after them."], "notes_on_the_results": {"doubts": ["Rh(CH2CHCHCH2)(Cp)* has a ring that lies on the surface, and holds its Rh by only one carbon, so it's well on the way to splitting.", "Rh(CH2CHCHCH2)(Cp)* on the clean face has a ring that lies on the slab, and holds its Rh by only one carbon, so it's well on the way to splitting.", "In rev-vdW-DF2 2 of 5 starts of Rh(CH2CHCHCH2)(Cp)* on the clean face didn't stay as they were. The lowest of those became Rh(CH2CHCHCH2)* + (Cp)*, 0.44 eV below the given state, which may be short-lived.", "On a rigid slab the saddle has no imaginary mode, so its lowest one is left out of the rates."]}, "run_times": ["a search for a fragment's layers with the learned potential PET-MAD (133 atoms): 1,316 s on 16 vCPUs (AMD EPYC).", "anneals by molecular dynamics, and relaxations with a learned potential, and not DFT (116 atoms): 147 s on one shared H100.", "relaxations with a learned potential, and not DFT (116 atoms): 1 s on one shared H100.", "rev-vdW-DF2 relaxation of a slab in our DFT code, 4 runs (116 atoms): 80 to 96 s each on 16 vCPUs (AMD EPYC).", "rev-vdW-DF2 single point on a slab in our DFT code, with a search for lower electronic states, 4 runs (116 to 137 atoms): 46 to 1,482 s each on 16 vCPUs (AMD EPYC).", "a search for a fragment's poses with the learned potential PET-MAD (121 atoms): 1,165 s on 16 vCPUs (AMD EPYC).", "a search for a step's saddles with the learned potential PET-MAD, 2 runs (121 to 137 atoms): 1,563 to 2,222 s each on 16 vCPUs (Intel Xeon).", "a search for a fragment's poses among spectators with the learned potential PET-MAD (137 atoms): 1,156 s on 16 vCPUs (AMD EPYC).", "rev-vdW-DF2 search for a saddle and its ends in our DFT code, with the learned potential PET-MAD choosing the steps (137 atoms): 11,378 s on 16 vCPUs (Intel Xeon).", "r²SCAN+rVV10 single point on a slab in our DFT code, with a search for lower electronic states, 2 runs (116 to 137 atoms): 272 to 562 s each on 16 vCPUs (AMD EPYC).", "optB88-vdW single point on a slab in our DFT code, with a search for lower electronic states, 2 runs (116 to 137 atoms): 91 to 187 s each on 16 vCPUs (AMD EPYC, Intel Xeon).", "RPBE single point on a slab in our DFT code, with a search for lower electronic states, 2 runs (116 to 137 atoms): 90 to 223 s each on 16 vCPUs (Intel Xeon).", "rev-vdW-DF2 force constants of an adsorbate by finite differences in our DFT code, 4 runs (137 atoms): 1,314 to 2,212 s each on 16 vCPUs (AMD EPYC, Intel Xeon)."]}